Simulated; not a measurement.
{"material": "amorphous Ta₅₄Si₃₀Al₈La₈ oxide", "family": "amorphous high-κ oxides", "design": {"base": "Ta", "second": "Si", "second_percent": 30, "third": "Al", "third_percent": 8, "fourth": "La", "fourth_percent": 8, "nitrogen": 0}, "nominal_atomic_percent": {"Al": 2.51, "La": 2.51, "O": 68.65, "Si": 9.4, "Ta": 16.93}, "method": "The learned potential PET-MAD-S 1.6 cooled 6 melts of about 100 atoms (starting temperature 3800 to 4500 K) at 85 to 99 K/ps, with its pressure corrected to DFT's, to 45% of their starting temperature, and then to 300 K in a few ps. r²SCAN+rVV10 then relaxed each glass's atoms and volume at 0 K. Springs kept the hot anions from pairing. So fast a quench leaves more disorder than a real glass has, and the composition may really crystallise or unmix. VASP then calculated the cells in r²SCAN+rVV10 at one k-point, without spin. A learned potential proposes how the ions follow a strain or a field, and directions in which it slides are pinned. That can leave one cell's modulus a fifth too high. The moduli are Voigt's averages, an upper bound. Neighbours are counted within 1.32 times the cation's usual distance to its three nearest anions, and their means are over the cations. The mean bond length averages each kind of bond's median. The formation energy is from the elements' crystals and molecules, with no correction. The electrons' responses are plain r²SCAN's. The spectrum is of independent electrons on a finer mesh, with the empty bands raised by HSE06's shift. Tauc's line is fitted where α is 30,000 to 200,000 per cm, and no gap is given where it ends well below the cells' lowest transitions. The index is at 633 nm, from ε∞ in a finite field, with that spectrum's dispersion.", "check_against_measurements": {"summary": "Against measurements on dense films and bulk glasses of oxides and oxynitrides, this method's mean error, and its root-mean-square error in a change, were: density 1% low and 5% (45 cases); Young's modulus 18% low and 21% (29 cases); index 1% high and 3% (34 cases); dielectric constant κ 3% low and 37% (76 cases); Tauc gap 13% low and 23% (31 cases, and 1 with no value). Over amorphous materials of all sorts, they were 1% high and 2% for 50 bond lengths, and 1% high and 13% for 53 coordination numbers. No formation energy or thermal conductivity was compared.", "properties": {"density": {"bar": "met", "least_change_taken_as_resolved": "12%"}, "Young's modulus": {"bar": "missed, with an error in a change of 21% (23% among films), against a bar of 11% and 64% for predicting no change", "least_change_taken_as_resolved": "26%"}, "refractive index": {"bar": "missed, with an error in a change of 4.1% among films, against a bar of 3.5% and 19% for predicting no change", "least_change_taken_as_resolved": "7%"}, "dielectric constant κ": {"bar": "missed, with an error in a change of 37% (45% among films), against a bar of 15% and 90% for predicting no change", "least_change_taken_as_resolved": "57%"}, "Tauc gap": {"bar": "missed, with an error in a change of 23%, against a bar of 9% and 39% for predicting no change", "least_change_taken_as_resolved": "26%"}, "mean bond length": {"bar": "missed, with an error in a change of 2.7% among films, against a bar of 2% and 22% for predicting no change", "least_change_taken_as_resolved": "4%"}, "mean coordination number": {"bar": "missed, with an error in a change of 13% (15% among films), against a bar of 10% and 69% for predicting no change", "least_change_taken_as_resolved": "17%"}}}, "density_g_per_cm3": {"mean": 5.498, "standard_error": 0.066, "cells": 5}, "youngs_modulus_gpa": {"mean": 79.052, "standard_error": 2.289, "cells": 5}, "refractive_index": {"mean": 1.859, "standard_error": 0.008, "cells": 3}, "static_dielectric_constant": {"mean": 11.806, "standard_error": 0.536, "cells": 3}, "tauc_gap_ev": {"mean": 5.085, "standard_error": 0.029, "cells": 3}, "mean_coordination": {"mean": 5.095, "standard_error": 0.059, "cells": 5}, "mean_bond_length_angstrom": {"mean": 1.927, "standard_error": 0.012, "cells": 5}, "formation_energy_ev_per_atom": {"mean": -3.076, "standard_error": 0.009, "cells": 5}, "neighbours": {"Al": {"O": {"number": 4.308, "median_distance_angstrom": 1.771}}, "La": {"O": {"number": 7.667, "median_distance_angstrom": 2.566}}, "O": {"Al": {"number": 0.162, "median_distance_angstrom": 1.771}, "La": {"number": 0.266, "median_distance_angstrom": 2.566}, "Si": {"number": 0.555, "median_distance_angstrom": 1.627}, "Ta": {"number": 1.344, "median_distance_angstrom": 1.943}}, "Si": {"O": {"number": 4.0, "median_distance_angstrom": 1.627}}, "Ta": {"O": {"number": 5.471, "median_distance_angstrom": 1.943}}}, "spectrum": {"note": "Near and below the gap it includes the defect states that so fast a quench leaves.", "photon_energy_ev": [4.1, 4.6, 5.1, 5.6, 6.1, 6.6, 7.1, 7.6, 8.1], "epsilon_2": [0.0, 0.0, 0.065, 0.54, 1.962, 3.044, 3.794, 3.659, 3.272]}, "notes_on_the_results": {"remarks": ["Cell 1 gave no relaxation. The relaxation stalled.", "HSE06's highest filled and lowest empty levels at Γ, which may be a defect's, lie 5.11, 4.88, 4.90 eV apart in the cells. It puts the six levels on each side of the gap 1.10 eV further apart, on average, than r²SCAN does.", "Tauc's line is fitted to the cells' mean r²SCAN spectrum of independent electrons, raised by that much, where α is 30,000 to 200,000 cm⁻¹. α first reaches 10,000 cm⁻¹ at 5.15 eV and 100,000 cm⁻¹ at 5.75 eV.", "The cells' own indices are 1.868, 1.865, 1.844, and those cells' mean density is 5.578 g/cm³."]}, "run_times": ["melt and quench on the learned potential PET-MAD-S 1.6, 6 runs (99 to 102 atoms): 3,841 to 5,104 s each on 4 vCPUs (Intel Xeon).", "r²SCAN+rVV10 relaxation in VASP, 6 runs (99 to 102 atoms): 763 to 2,235 s each on 16 vCPUs (AMD EPYC, Intel Xeon).", "r²SCAN response to a field in VASP, 3 runs (99 to 102 atoms): 1,360 to 3,021 s each on 16 vCPUs (AMD EPYC, Intel Xeon).", "r²SCAN+rVV10 force constants in VASP, 3 runs (99 to 102 atoms): 641 to 1,106 s each on 16 vCPUs (AMD EPYC, Intel Xeon).", "r²SCAN+rVV10 elastic constants in VASP, 5 runs (99 to 102 atoms): 961 to 1,787 s each on 16 vCPUs (AMD EPYC, Intel Xeon).", "HSE06 levels in VASP, 3 runs (99 to 102 atoms): 242 to 360 s each on 16 vCPUs (AMD EPYC, Intel Xeon).", "r²SCAN optical spectrum in VASP, 3 runs (99 to 102 atoms): 671 to 1,093 s each on 16 vCPUs (AMD EPYC, Intel Xeon).", "r²SCAN response to a field in VASP (again, by damped steps, as the Born charges had missed their sum rule), 2 runs (99 to 102 atoms): 2,791 to 3,730 s each on 16 vCPUs (AMD EPYC)."]}